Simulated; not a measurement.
{"formula": "Na2Sr7Al6F34", "space_group": "C2/m", "property": "dielectric response", "method": {"name": "r²SCAN perturbation theory, at 0 K", "program": "dft", "known_error": "In our tests against measurements, in r²SCAN, electronic permittivities of main-group and closed-shell compounds were typically 4% too high (65 crystals)."}, "notes": ["The indices and the reflectance, at normal incidence, hold well below the gap and above the vibrations, and the polarisability is by Clausius and Mossotti's relation. A single permittivity is a mean over directions, and the single index and the reflectance follow from the mean electronic permittivity. The principal indices are listed lowest first, and the birefringence is their spread.", "Tensors have x along a and y in the plane of a and b, and a Born tensor is that of the atom at its site's listed position, with a row for each direction of the field. An element's sites are numbered in the structure's order.", "The listed frequencies are harmonic, at Γ and transverse, with each degenerate set given once. Stability away from Γ wasn't calculated.", "The remaining notes are on the crystal's structure and ground state.", "The gap of a halide in r²SCAN is typically 25 to 35% too narrow, by our tests."], "caution": "Some of these results are doubtful; see the notes after them.", "structure": {"cell": {"a": 16.051, "b": 10.803, "c": 7.238, "beta": 101.16}, "sites": [["Na", "2a", 0, 0, 0], ["Na", "2c", 0, 0, 0.5], ["Sr", "2b", 0, 0.5, 0], ["Sr", "4i", 0.2387, 0, 0.8744], ["Sr", "8j", 0.1452, 0.1993, 0.302], ["Al", "4i", 0.3304, 0, 0.4552], ["Al", "8j", 0.1102, 0.2572, 0.7994], ["F", "4i", 0.0767, 0, 0.2807], ["F", "4i", 0.254, 0, 0.2346], ["F", "4i", 0.3966, 0, 0.6847], ["F", "8j", 0, 0.2804, 0.797], ["F", "8j", 0.0944, 0.1486, 0.6092], ["F", "8j", 0.1062, 0.3826, 0.6278], ["F", "8j", 0.1157, 0.1297, 0.9647], ["F", "8j", 0.1311, 0.3678, 0.9954], ["F", "8j", 0.2221, 0.2404, 0.8122], ["F", "8j", 0.2326, 0.383, 0.4583]], "relaxed_in": "r²SCAN", "starting_structure": "a measured one from the Crystallography Open Database"}, "values": {"static_permittivity": null, "electronic_permittivity": 2.08, "ionic_permittivity": null, "refractive_index": 1.44, "principal_refractive_indices": [1.439, 1.442, 1.448], "birefringence": 0.008, "reflectance_below_the_gap": 0.033, "electronic_polarisability_Å3_per_formula_unit": 38.9, "static_permittivity_tensor": null, "electronic_permittivity_tensor": [[2.08, 0, 0], [0, 2.1, 0], [0, 0, 2.07]], "born_charges_e": [{"site": "Na1", "mean": 1.08, "tensor": [[1.18, 0, 0.06], [0, 1.07, 0], [0.03, 0, 1.0]]}, {"site": "Na2", "mean": 1.06, "tensor": [[1.13, 0, -0.01], [0, 1.06, 0], [0.02, 0, 0.98]]}, {"site": "Sr1", "mean": 2.48, "tensor": [[2.62, 0, 0.2], [0, 2.53, 0], [0.17, 0, 2.28]]}, {"site": "Sr2", "mean": 2.45, "tensor": [[2.35, 0, -0.04], [0, 2.63, 0], [-0.04, 0, 2.38]]}, {"site": "Sr3", "mean": 2.43, "tensor": [[2.45, 0.02, 0.03], [0.08, 2.41, -0.01], [0.03, -0.01, 2.44]]}, {"site": "Al1", "mean": 2.85, "tensor": [[2.64, 0, 0], [0, 2.95, 0], [-0.05, 0, 2.95]]}, {"site": "Al2", "mean": 2.85, "tensor": [[2.9, -0.08, -0.09], [-0.06, 2.79, 0], [-0.06, 0, 2.86]]}, {"site": "F1", "mean": -1.12, "tensor": [[-1.02, 0, -0.02], [0, -1.47, 0], [-0.02, 0, -0.87]]}, {"site": "F2", "mean": -1.06, "tensor": [[-0.93, 0, -0.09], [0, -0.95, 0], [-0.11, 0, -1.32]]}, {"site": "F3", "mean": -1.07, "tensor": [[-0.95, 0, -0.27], [0, -0.89, 0], [-0.26, 0, -1.37]]}, {"site": "F4", "mean": -1.08, "tensor": [[-1.51, -0.02, -0.08], [-0.04, -0.92, -0.11], [-0.09, -0.12, -0.82]]}, {"site": "F5", "mean": -1.04, "tensor": [[-0.9, -0.02, 0.07], [-0.01, -0.98, -0.15], [0.07, -0.14, -1.24]]}, {"site": "F6", "mean": -1.02, "tensor": [[-0.87, -0.22, 0.18], [-0.22, -1.18, 0.29], [0.17, 0.28, -1.0]]}, {"site": "F7", "mean": -1.07, "tensor": [[-0.93, 0.09, 0.07], [0.07, -1.09, 0.11], [0.08, 0.11, -1.19]]}, {"site": "F8", "mean": -1.1, "tensor": [[-1.07, 0.02, -0.06], [-0.01, -1.15, -0.2], [-0.06, -0.19, -1.09]]}, {"site": "F9", "mean": -1.06, "tensor": [[-1.33, 0.01, 0.06], [0.01, -1.02, 0.06], [0.07, 0.06, -0.83]]}, {"site": "F10", "mean": -1.09, "tensor": [[-1.02, 0.14, -0.03], [0.14, -1.16, -0.07], [-0.03, -0.05, -1.08]]}], "infrared_active_frequencies_cm-1": [22, 66, 78, 79, 80, 93, 95, 103, 110, 114, 116, 118, 125, 126, 145, 147, 150, 158, 159, 168, 169, 170, 177, 178, 185, 191, 191, 209, 209, 214, 225, 229, 232, 234, 241, 247, 248, 268, 273, 284, 298, 311, 328, 330, 337, 343, 350, 354, 358, 368, 370, 384, 385, 388, 406, 408, 411, 413, 420, 424, 434, 459, 461, 526, 539, 556, 570, 589, 592, 601, 632, 633, 634, 653, 655], "permittivity_that_each_adds": null, "other_optical_frequencies_cm-1": [41, 65, 68, 79, 89, 92, 103, 110, 111, 116, 120, 127, 137, 148, 152, 156, 158, 166, 172, 176, 183, 188, 193, 203, 215, 217, 219, 226, 235, 240, 243, 257, 259, 275, 298, 300, 306, 311, 316, 338, 345, 349, 352, 359, 366, 384, 389, 395, 398, 412, 413, 419, 421, 426, 435, 451, 453, 518, 545, 556, 566, 588, 600, 621, 626, 632, 651, 669, 674], "highest_polar_longitudinal_frequency_cm-1": 715}, "ground_state": {"method": "r²SCAN", "program": "dft", "energy_above_hull_meV_per_atom": 0, "magnetic_order": "none"}, "notes_on_the_results": {"notes": ["The static permittivity is too unsure to count as a result. A polar vibration, at 22 cm⁻¹, is too near zero to tell whether the crystal would distort, since for such a vibration a real frequency under 27 cm⁻¹ can't be told from an imaginary one. As calculated, the static permittivity would be 19.3 along b, and from 6.58 to 9.19 in the plane of a and c, with a mean of 11.7. The polar vibrations' mean frequency, weighted by what each adds and taken over inverse squares, is only roughly 35 cm⁻¹.", "The lowest optical vibration's kinetic energy is 74% F and 22% Sr, and the highest one's 53% Al and 46% F.", "The structure's symmetry forbids piezoelectricity."]}, "run_times": {"this_property": ["r²SCAN DFPT Γ-point phonons, permittivity and Born charges with their ground state (49 atoms, 18 k-points, further k-points of its own for the field's response): 4.5 min on 16 vCPUs (Intel Xeon)."]}}